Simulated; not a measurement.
{"formula": "AuInS2", "space_group": "R-3m", "property": "band gap", "method": {"name": "HSE06, without phonons or spin–orbit coupling, but for the values that name the coupling", "program": "dft", "known_error": "In our tests on 150 semiconductors to which it gave 1 to 4 eV, HSE06 missed the measured gap by 0.3 eV on average, and was up to about 1 eV too narrow in ionic ones."}, "notes": ["HSE06's band edges were sought on its k-mesh, at points where the ground state's bands lie at or near their edges, and where its own levels pointed to a narrower gap. So a place that symmetry doesn't fix is usually taken from those bands, and is only rough.", "The change that spin–orbit coupling makes to the gap is from HSE06 made self-consistent with it.", "Coordinates of k are in the reciprocal axes of the conventional cell."], "values": {"band_gap_eV": 1.82, "gap_type": "indirect", "valence_top_at": "near k = (0, 0.27, 0.91)", "conduction_bottom_at": "Γ", "least_direct_gap_eV": 2.06, "least_direct_gap_at": "Γ", "band_gap_with_spin_orbit_eV": 1.81, "least_direct_gap_with_spin_orbit_eV": 1.95}, "structure": {"cell": {"a": 3.882, "c": 21.91}, "sites": [["Au", "3a", 0, 0, 0], ["In", "3b", 0, 0, 0.5], ["S", "6c", 0, 0, 0.1042]], "relaxed_in": "r²SCAN", "starting_structure": "a calculated one from the Open Quantum Materials Database"}, "ground_state": {"method": "r²SCAN", "program": "dft", "energy_above_hull_meV_per_atom": 0, "band_gap_eV": 1.26, "band_gap_with_spin_orbit_eV": 1.26, "magnetic_order": "none"}, "run_times": {"this_property": ["HSE06 single point with band energies, 2 runs (4 atoms): 6 s (49 k-points, bands at 1 k-point) and 11 s (196 k-points, bands at 3 k-points) on 16 vCPUs (AMD EPYC).", "HSE06+SOC single point with band energies (4 atoms, 49 k-points, bands at 1 k-point): 23 s on 16 vCPUs (AMD EPYC).", "Together these used 11 vCPU-minutes."]}}